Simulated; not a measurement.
{"formula": "Na5H7Se4O18", "space_group": "P-1", "property": "Seebeck coefficient against doping and temperature", "of": {"carriers": "holes"}, "method": {"name": "Boltzmann equation at a constant relaxation time, on r²SCAN's bands with spin–orbit coupling", "program": "The DFT code and BoltzTraP2 26.3.1", "known_error": "In our only tests with gaps over 1 eV in r²SCAN, on three oxides and TiCoSb, whose gaps reach 2.2 eV, it fell short of all 14 measured coefficients, typically by a third. Our checks add no k-points between the lines that a note describes, so a value can occasionally be off by several times what they show, above all where many bands cross near an edge, as in a supercell."}, "notes": ["Each mass is that of one parabolic band with as many holes and the same conductivity or Seebeck coefficient.", "While one sign of carrier conducts, the coefficient depends on how the relaxation time changes with energy, and not on its length. The second set of values has scattering in proportion to the density of states, which in doped crystals missed measurements by more, nearly always falling short, and sometimes had the wrong sign.", "Doping only moves the Fermi level in the static crystal's bands, which is crude at 10²¹ per cm³. Phonon drag and polarons are left out, and whether the crystal can be so doped or so heated isn't calculated.", "The remaining notes are on the crystal's structure and ground state.", "The gap in r²SCAN is typically 20 to 30% too narrow, by our tests."], "caution": "Some of these results are doubtful; see the notes after them.", "values": {"net_doping_per_cm3": [1e+18, 1e+19, 1e+20, 1e+21], "seebeck_coefficient_microvolt_per_K": {"300 K": [782, 583, 385, 182], "600 K": [801, 602, 403, 199], "900 K": [816, 617, 418, 216]}, "seebeck_coefficient_with_scattering_by_density_of_states_microvolt_per_K": {"300 K": [786, 588, 389, 191], "600 K": [805, 607, 408, 203], "900 K": [816, 617, 418, 215]}, "seebeck_coefficient_by_axis_microvolt_per_K": {"best conducting": {"300 K": [784, 586, 387, 184], "600 K": [800, 601, 402, 197], "900 K": [810, 611, 412, 209]}, "second": {"300 K": [734, 536, 338, 146], "600 K": [813, 614, 417, 225], "900 K": [890, 692, 494, 304]}, "third": {"300 K": [750, 552, 354, 160], "600 K": [845, 646, 448, 254], "900 K": [925, 726, 528, 333]}}, "conductivity_over_relaxation_time_1e18_per_ohm_m_s": {"300 K": [0.0024, 0.024, 0.23, 2.3], "600 K": [0.0017, 0.017, 0.17, 1.6], "900 K": [0.0013, 0.013, 0.13, 1.2]}, "conductivity_over_relaxation_time_by_axis_1e18_per_ohm_m_s": {"best conducting": {"300 K": [0.0067, 0.067, 0.66, 6.4], "600 K": [0.0049, 0.049, 0.49, 4.6], "900 K": [0.0036, 0.036, 0.35, 3.3]}, "second": {"300 K": [0.00032, 0.0032, 0.031, 0.25], "600 K": [0.0002, 0.002, 0.019, 0.18], "900 K": [0.00018, 0.0018, 0.018, 0.17]}, "third": {"300 K": [0.0001, 0.001, 0.01, 0.083], "600 K": [7.6e-05, 0.00076, 0.0075, 0.07], "900 K": [8.1e-05, 0.00081, 0.0081, 0.079]}}, "fermi_level_below_the_valence_band_top_eV": {"300 K": [-0.19, -0.13, -0.07, 0.0], "600 K": [-0.41, -0.29, -0.17, -0.04], "900 K": [-0.65, -0.47, -0.29, -0.1]}, "conductivity_mass_in_electron_masses": {"300 K": [12, 12, 12, 13], "600 K": [16, 16, 16, 17], "900 K": [22, 22, 22, 24]}, "seebeck_mass_in_electron_masses": {"300 K": [9.3, 9.3, 9.2, 8.2], "600 K": [5.4, 5.4, 5.3, 4.8], "900 K": [4.0, 4.0, 4.0, 3.7]}, "highest_power_factor_over_relaxation_time_1e10_W_per_m_K2_s": {"300 K": 7.5, "600 K": 6.4, "900 K": 5.5}, "doping_at_that_power_factor_per_cm3": {"300 K": 9e+20, "600 K": 1e+21, "900 K": 1e+21}, "seebeck_coefficient_at_that_power_factor_microvolt_per_K": {"300 K": 189, "600 K": 199, "900 K": 216}, "gap_of_these_bands_eV": 4.4}, "structure": {"cell": {"a": 5.935, "b": 7.256, "c": 9.869, "alpha": 102.67, "beta": 98.87, "gamma": 100.46}, "sites": [["Na", "1a", 0, 0, 0], ["Na", "2i", 0.1325, 0.169, 0.397], ["Na", "2i", 0.3433, 0.2588, 0.8053], ["H", "1f", 0.5, 0, 0.5], ["H", "2i", -0.0482, 0.3278, 0.9175], ["H", "2i", 0.1478, 0.395, 0.0542], ["H", "2i", 0.2803, 0.5546, 0.6201], ["Se", "2i", 0.2493, 0.6885, 0.3724], ["Se", "2i", 0.413, 0.7976, 0.825], ["O", "2i", 0.0528, 0.8178, 0.3962], ["O", "2i", 0.0951, 0.3, 0.9631], ["O", "2i", 0.2194, 0.915, 0.7725], ["O", "2i", 0.2264, 0.5124, 0.4514], ["O", "2i", 0.2575, 0.6094, 0.2055], ["O", "2i", 0.3074, 0.5585, 0.7242], ["O", "2i", 0.3307, 0.1253, 0.2073], ["O", "2i", 0.4147, 0.7753, 0.9842], ["O", "2i", 0.4842, 0.1616, 0.5552]], "relaxed_in": "r²SCAN", "starting_structure": "a measured one from the Crystallography Open Database"}, "ground_state": {"method": "r²SCAN", "program": "dft", "energy_above_hull_meV_per_atom": 0, "magnetic_order": "none"}, "notes_on_the_results": {"notes": ["The holes are so heavy that they may hop rather than move in bands, which the calculation assumes.", "The bands have a gap of 4.40 eV, against a gap of 4.40 eV without spin–orbit coupling.", "Within 0.3 eV of their top, the valence bands have maxima at the zone-boundary point k = (0, 0, 0.5) (one valley), at the zone-boundary point k = (0, 0.5, −0.5) (one valley, 0.03 eV lower), at the zone-boundary point k = (0, 0.5, −0.5) (one valley, 0.23 eV lower) and at the zone-boundary point k = (0, 0.5, −0.5) (one valley, 0.29 eV lower). Here k is in the reciprocal axes of the conventional cell. Valleys with a barrier of under 15 meV between them count as one. Where two bands cross, the interpolation can make the crossing look like a valley.", "The sums count the calculated bands' states within 1.2 eV of the band edges, with BoltzTraP2's limit on the Fermi function's argument (fd._FD_XMAX) set to 60. For the second set, our script finds the mean squared velocity at each energy in bins of 0.005 meV, on up to eight randomly shifted k-meshes.", "BoltzTraP2 interpolated the bands from 898 k-points that symmetry leaves distinct, and misses further points near the edges by about 1 meV. The crystal's lattice planes lie up to 9.4 Å apart, so each k-point near a band edge was put on a line of 16 across the zone, at right angles to those planes. As a check, the sums were repeated with lines of half as many, and with a Fourier series that is smoother from one line to the next, each time with other random shifts. That changes the given tables of Seebeck coefficients and conductivities by 2% or less, with a coefficient's size taken as at least 86 μV/K and at most 500.", "The values without an axis are for grains of all orientations side by side. In so low a symmetry the axes are the conductivity's principal ones, which are found anew at each doping and temperature. It can conduct under 5% as well along the second and along the third as it does at best, so the coefficient there is of little use.", "The highest power factor is sought among the dopings of 10¹⁷ to 10²¹ per cm³ that give the coefficient the carriers' own sign, and leave the Fermi level within 0.5 eV of the gap. At 600 and 900 K it is still rising at one of those limits."]}, "run_times": {"this_property": ["r²SCAN+SOC single point with band energies, 3 runs (34 atoms, 30 k-points): from 42 s (bands at 7 k-points) to 1.9 min (bands at 85 k-points) on 16 vCPUs (Intel Xeon), summing to 3.6 min.", "r²SCAN+SOC single point with band energies, 5 runs (34 atoms, 30 k-points): from 1.8 min to 5.2 min (both of those: bands at 157 k-points) on 16 vCPUs (Intel Xeon), summing to 17 min.", "BoltzTraP2, band interpolation and Boltzmann transport, 3 runs (34 atoms, 22 bands): from 29 s to 39 s (both of those: 898 irreducible k-points) on 4 vCPUs (AMD EPYC), summing to 1.7 min.", "BoltzTraP2, band interpolation and search for valleys (34 atoms, 22 bands, 118 irreducible k-points): 4 s on 4 vCPUs (AMD EPYC).", "Together these used 5.5 vCPU-hours."]}}